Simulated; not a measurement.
{"series": "The ions of HfH₂₋ₙFₙ, in the gas", "what_changes": "the number of H ligands that F replaces, n", "about": "These values are gathered from the members' own records, and the series may have further members that aren't given here. A pair of members is compared in the methods that have both. The methods disagree on it if two put it in opposite orders, each by more than any stated margin, and it's otherwise too close to tell if one is within that margin. Signs are counted likewise. A percentage is null where the mean size is within the margin. Agreement between methods doesn't show that they're right.", "quantities": [{"quantity": "the vertical ionisation energy, in eV", "methods_and_checks": ["Single points in PySCF, in a triple-zeta basis with diffuse functions (quadruple zeta for CCSD(T)), on ωB97X-D3(BJ) structures, with a shared spin–orbit shift and, unless the value is vertical, zero-point energy. A member may never have been made. The check that follows covers only the members that are marked as within it. On 24 measured vertical ionisation energies of transition metals' compounds (d⁰ and d¹⁰ halides and oxides, metallocenes and two carbonyls), ωB97M-V is off by a mean of 0.22 eV (2.3%), which passes the limit of 5% that was set beforehand, as do its trends."], "members": [{"member": "HfH2", "note": "In ωB97M-V, HfH2 is a mixture of spins (⟨S²⟩ is 0.32, against 0.00 for a pure singlet), and no energy is corrected for that.", "ωB97M-V": 7.31, "PBE0-D3(BJ)": 7.28, "r²SCAN-D4": 7.36, "B2GP-PLYP-D3(BJ)": 7.21, "CCSD(T)": 7.3}, {"member": "HfHF", "note": "In ωB97M-V, HfHF is a mixture of spins (⟨S²⟩ is 0.15, against 0.00 for a pure singlet), and no energy is corrected for that.", "ωB97M-V": 7.45, "PBE0-D3(BJ)": 7.39, "r²SCAN-D4": 7.41, "B2GP-PLYP-D3(BJ)": 7.33, "CCSD(T)": 7.47}, {"member": "HfF2", "ωB97M-V": 8.05, "PBE0-D3(BJ)": 7.84, "r²SCAN-D4": 7.84, "B2GP-PLYP-D3(BJ)": 7.94, "CCSD(T)": 8.1}], "agreement": {"margin": 0.05, "all methods": {"on_each_member's_sign": {"agree": 3, "disagree": 0}, "on_each_pair's_order": {"agree": 2, "disagree": 0, "too_close_to_tell": 1}}, "PBE0-D3(BJ) against ωB97M-V": {"on_each_member's_sign": {"agree": 3, "disagree": 0}, "on_each_pair's_order": {"agree": 3, "disagree": 0}, "mean_difference": -0.1, "mean_absolute_difference_as_percent_of_the_mean_size": 1.3, "mean_absolute_difference_in_changes_between_members_as_percent_of_their_mean_size": 24.3}, "r²SCAN-D4 against ωB97M-V": {"on_each_member's_sign": {"agree": 3, "disagree": 0}, "on_each_pair's_order": {"agree": 2, "disagree": 0, "too_close_to_tell": 1}, "mean_difference": -0.0667, "mean_absolute_difference_as_percent_of_the_mean_size": 1.3, "mean_absolute_difference_in_changes_between_members_as_percent_of_their_mean_size": 35.1}, "B2GP-PLYP-D3(BJ) against ωB97M-V": {"on_each_member's_sign": {"agree": 3, "disagree": 0}, "on_each_pair's_order": {"agree": 3, "disagree": 0}, "mean_difference": -0.11, "mean_absolute_difference_as_percent_of_the_mean_size": 1.4, "mean_absolute_difference_in_changes_between_members_as_percent_of_their_mean_size": 2.7}, "CCSD(T) against ωB97M-V": {"on_each_member's_sign": {"agree": 3, "disagree": 0}, "on_each_pair's_order": {"agree": 3, "disagree": 0}, "mean_difference": 0.02, "mean_absolute_difference_as_percent_of_the_mean_size": 0.4, "mean_absolute_difference_in_changes_between_members_as_percent_of_their_mean_size": 8.1}}}, {"quantity": "the adiabatic ionisation energy, in eV", "methods_and_checks": ["Single points in PySCF, in a triple-zeta basis with diffuse functions (quadruple zeta for CCSD(T)), on ωB97X-D3(BJ) structures, with a shared spin–orbit shift and, unless the value is vertical, zero-point energy. A member may never have been made. Each ion has the lowest form that any start reached. Other isomers weren't searched for, and may lie lower. The check that follows covers only the members that are marked as within it. On 23 measured adiabatic ionisation energies of transition metals' compounds (small oxides, carbonyls, Cp compounds and three monofluorides), ωB97M-V is off by a mean of 0.22 eV (2.9%), which passes the limit of 5% that was set beforehand, as do its trends."], "members": [{"member": "HfH2", "note": "In ωB97M-V, HfH2 is a mixture of spins (⟨S²⟩ is 0.32, against 0.00 for a pure singlet), and no energy is corrected for that.", "ωB97M-V": 7.07, "PBE0-D3(BJ)": 7.02, "r²SCAN-D4": 7.07, "B2GP-PLYP-D3(BJ)": 6.96, "CCSD(T)": 7.08}, {"member": "HfHF", "note": "In ωB97M-V, HfHF is a mixture of spins (⟨S²⟩ is 0.15, against 0.00 for a pure singlet), and no energy is corrected for that.", "ωB97M-V": 7.22, "PBE0-D3(BJ)": 7.12, "r²SCAN-D4": 7.11, "B2GP-PLYP-D3(BJ)": 7.09, "CCSD(T)": 7.25}, {"member": "HfF2", "ωB97M-V": 7.78, "PBE0-D3(BJ)": 7.52, "r²SCAN-D4": 7.48, "B2GP-PLYP-D3(BJ)": 7.68, "CCSD(T)": 7.86}], "agreement": {"margin": 0.05, "all methods": {"on_each_member's_sign": {"agree": 3, "disagree": 0}, "on_each_pair's_order": {"agree": 2, "disagree": 0, "too_close_to_tell": 1}}, "PBE0-D3(BJ) against ωB97M-V": {"on_each_member's_sign": {"agree": 3, "disagree": 0}, "on_each_pair's_order": {"agree": 3, "disagree": 0}, "mean_difference": -0.137, "mean_absolute_difference_as_percent_of_the_mean_size": 1.9, "mean_absolute_difference_in_changes_between_members_as_percent_of_their_mean_size": 29.6}, "r²SCAN-D4 against ωB97M-V": {"on_each_member's_sign": {"agree": 3, "disagree": 0}, "on_each_pair's_order": {"agree": 2, "disagree": 0, "too_close_to_tell": 1}, "mean_difference": -0.137, "mean_absolute_difference_as_percent_of_the_mean_size": 1.9, "mean_absolute_difference_in_changes_between_members_as_percent_of_their_mean_size": 42.3}, "B2GP-PLYP-D3(BJ) against ωB97M-V": {"on_each_member's_sign": {"agree": 3, "disagree": 0}, "on_each_pair's_order": {"agree": 3, "disagree": 0}, "mean_difference": -0.113, "mean_absolute_difference_as_percent_of_the_mean_size": 1.5, "mean_absolute_difference_in_changes_between_members_as_percent_of_their_mean_size": 4.2}, "CCSD(T) against ωB97M-V": {"on_each_member's_sign": {"agree": 3, "disagree": 0}, "on_each_pair's_order": {"agree": 3, "disagree": 0}, "mean_difference": 0.04, "mean_absolute_difference_as_percent_of_the_mean_size": 0.5, "mean_absolute_difference_in_changes_between_members_as_percent_of_their_mean_size": 9.9}}}, {"quantity": "the adiabatic electron affinity, in eV", "methods_and_checks": ["Single points in PySCF, in a triple-zeta basis with diffuse functions (quadruple zeta for CCSD(T)), on ωB97X-D3(BJ) structures, with a shared spin–orbit shift and, unless the value is vertical, zero-point energy. A member may never have been made. Each ion has the lowest form that any start reached. Other isomers weren't searched for, and may lie lower. The check that follows covers only the members that are marked as within it. On 36 measured adiabatic electron affinities of transition metals' compounds (mostly oxides and carbonyls, with only two halides), ωB97M-V is off by a mean of 0.20 eV (9.8%), which passes the limit of 12% that was set beforehand, as do its trends."], "members": [{"member": "HfH2", "note": "It's within the check. In ωB97M-V, HfH2 is a mixture of spins (⟨S²⟩ is 0.32, against 0.00 for a pure singlet), and no energy is corrected for that. In the reference determinant of B2GP-PLYP-D3(BJ), HfH2⁻ is a mixture of spins (⟨S²⟩ is 1.10, against 0.75 for a pure doublet), which makes B2GP-PLYP-D3(BJ) less sure.", "ωB97M-V": 0.54, "PBE0-D3(BJ)": 0.59, "r²SCAN-D4": 0.63, "B2GP-PLYP-D3(BJ)": 0.51, "CCSD(T)": 0.67}, {"member": "HfHF", "note": "In ωB97M-V, HfHF is a mixture of spins (⟨S²⟩ is 0.15, against 0.00 for a pure singlet), and no energy is corrected for that.", "ωB97M-V": 0.66, "PBE0-D3(BJ)": 0.71, "r²SCAN-D4": 0.71, "B2GP-PLYP-D3(BJ)": 0.68, "CCSD(T)": 0.73}, {"member": "HfF2", "ωB97M-V": 0.79, "PBE0-D3(BJ)": 0.91, "r²SCAN-D4": 0.85, "B2GP-PLYP-D3(BJ)": 0.83, "CCSD(T)": 0.77}], "agreement": {"margin": 0.05, "all methods": {"on_each_member's_sign": {"agree": 3, "disagree": 0}, "on_each_pair's_order": {"agree": 2, "disagree": 0, "too_close_to_tell": 1}}, "PBE0-D3(BJ) against ωB97M-V": {"on_each_member's_sign": {"agree": 3, "disagree": 0}, "on_each_pair's_order": {"agree": 3, "disagree": 0}, "mean_difference": 0.0733, "mean_absolute_difference_as_percent_of_the_mean_size": 11.1, "mean_absolute_difference_in_changes_between_members_as_percent_of_their_mean_size": 28.0}, "r²SCAN-D4 against ωB97M-V": {"on_each_member's_sign": {"agree": 3, "disagree": 0}, "on_each_pair's_order": {"agree": 3, "disagree": 0}, "mean_difference": 0.0667, "mean_absolute_difference_as_percent_of_the_mean_size": 10.1, "mean_absolute_difference_in_changes_between_members_as_percent_of_their_mean_size": 16.0}, "B2GP-PLYP-D3(BJ) against ωB97M-V": {"on_each_member's_sign": {"agree": 3, "disagree": 0}, "on_each_pair's_order": {"agree": 3, "disagree": 0}, "mean_difference": 0.01, "mean_absolute_difference_as_percent_of_the_mean_size": 4.5, "mean_absolute_difference_in_changes_between_members_as_percent_of_their_mean_size": 28.0}, "CCSD(T) against ωB97M-V": {"on_each_member's_sign": {"agree": 3, "disagree": 0}, "on_each_pair's_order": {"agree": 2, "disagree": 0, "too_close_to_tell": 1}, "mean_difference": 0.06, "mean_absolute_difference_as_percent_of_the_mean_size": 11.1, "mean_absolute_difference_in_changes_between_members_as_percent_of_their_mean_size": 60.0}}}, {"quantity": "the peak of the total cross section for ionisation by electrons, in Å²", "methods_and_checks": ["The binary-encounter-Bethe (BEB) model, on PySCF's Hartree–Fock orbitals with its threshold moved to DFT's ionisation energy, or on G₀W₀'s levels from ωB97X-D3(BJ). Both have core potentials beyond Ne. On 1 measured peak cross section of a transition metal's compound, BEB on Hartree–Fock's levels is off by 0.30 Å² (2.0%), but that is too few to judge."], "members": [{"member": "HfH2", "note": "In ωB97M-V, HfH2 is a mixture of spins (⟨S²⟩ is 0.32, against 0.00 for a pure singlet), and no energy is corrected for that.", "BEB on Hartree–Fock's levels": 7.0, "BEB on G₀W₀'s levels": 7.5}, {"member": "HfHF", "note": "In ωB97M-V, HfHF is a mixture of spins (⟨S²⟩ is 0.15, against 0.00 for a pure singlet), and no energy is corrected for that.", "BEB on Hartree–Fock's levels": 6.5, "BEB on G₀W₀'s levels": 7.19}, {"member": "HfF2", "BEB on Hartree–Fock's levels": 6.18, "BEB on G₀W₀'s levels": 7.18}], "agreement": {"BEB on G₀W₀'s levels against BEB on Hartree–Fock's levels": {"on_each_member's_sign": {"agree": 3, "disagree": 0}, "on_each_pair's_order": {"agree": 3, "disagree": 0}, "mean_difference": 0.73, "mean_absolute_difference_as_percent_of_the_mean_size": 11.1, "mean_absolute_difference_in_changes_between_members_as_percent_of_their_mean_size": 61.0}}}, {"quantity": "the mean static electronic polarisability, in Å³", "methods_and_checks": ["ωB97M-V without its VV10 term, in PySCF, with all electrons in x2c-TZVPPall and diffuse functions. The polarisability is the electronic part alone, from the dipole in small static fields. The check that follows covers only the members that are marked as within it. On 16 measured polarisabilities (of hydrides, halides, three metallocenes and OsO4), ωB97M-V is off by a mean of 0.31 Å³ (3.6%), which passes the limit of 6% that was set beforehand, as do its trends."], "members": [{"member": "HfH2", "note": "In ωB97M-V, HfH2 is a mixture of spins (⟨S²⟩ is 0.32, against 0.00 for a pure singlet), and no energy is corrected for that.", "ωB97M-V": 10.9}, {"member": "HfHF", "note": "In ωB97M-V, HfHF is a mixture of spins (⟨S²⟩ is 0.15, against 0.00 for a pure singlet), and no energy is corrected for that.", "ωB97M-V": 10.6}, {"member": "HfF2", "ωB97M-V": 9.96}]}]}